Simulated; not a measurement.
{"step": "Ta(CH3O)4N* + H* → Ta(CH3O)3N* + CH3OH*", "face": "ε-TaN(10-11)", "about": "Part of a network of reactions for the thermal atomic layer deposition of TaN on itself. The slab was cut from the crystal at rev-vdW-DF2's lattice (a = 5.210, c = 2.913 Å), and is 9.2 Å thick, with its lowest 58% of atoms held and N outermost. In rev-vdW-DF2 it had the lowest surface energy of 12 endings with the film's own formula, of 4 low-index faces that aren't polar, each in its smallest cell. In rev-vdW-DF2's tests of this slab with Cl, CO and an adatom, a finer k-mesh than the energies' moved an energy of adsorption by up to 0.02 eV (0.7%), a wider cell (where the site was the same) by 0.006 eV (0.3%), and more held layers by 0.03 eV (1.1%), where the percentages are of those energies' mean size. Vibrations are taken on a rigid slab, so by the reduced mass the stretch of a bond to one of its N, other than H's, can be a quarter or more too low. The film is taken to be this form of the crystal, though it may grow in another, or be amorphous.", "method": "Plane-wave PAW DFT in our DFT code. rev-vdW-DF2 made the structures and vibrations, from starts that learned potentials proposed, and r²SCAN+rVV10, optB88-vdW and RPBE are single points on those structures. optB88-vdW is close kin to rev-vdW-DF2, so their agreement shows little, and RPBE has no dispersion, so it binds large fragments too weakly. A star marks what is adsorbed. Each fragment is alone in its cell on a clean face, where a film that grows is crowded and rough. Energies are electronic, with no zero-point energy unless they say so. The slab is Ta84N84, with its lowest 98 atoms held, in a cell of 1.96 nm² by 27.5 Å, with a dipole correction. Its k-mesh is 2×2 shifted for structures and 2×2 shifted for energies, which are extrapolated from a Gaussian smearing of 0.2 eV. Each energy had a search for lower electronic states. rev-vdW-DF2's also tested for a magnet, and the other methods have spin only where it found one. Wavenumbers are with the slab held still, so by the reduced mass the stretch of a bond to one of its atoms is too low, by up to about half where that atom is much the lighter. Reactants and products are each at their lowest found, and apart, from runs that aren't among those timed here. Atoms count as bonded within 1.22 times the sum of their covalent radii plus 0.1 Å, and hollows of different stacking aren't told apart.", "search": "The learned potential PET-MAD began 36 scans and 80 guesses with the bonds half made, and refined the lowest, which it also tried at 24 other places. Another learned potential climbed from 32 copies of the lowest tops. DFT tried 3 of the lowest paths, and a lower one may exist. Moves between sites and conformers are taken to be faster than the step. One calculator jumped between all these structures, which is the likely cause of any warning on its trajectory's energy.", "known_errors": ["Against 15 barriers of small molecules on Ru, Rh, Ir and NiAl, derived from measurements (three are those of functionals that match molecular beams, one of them RPBE), the mean absolute error was 0.41 eV (46% of the mean size) in rev-vdW-DF2, 0.50 (55%) in r²SCAN+rVV10, 0.35 (39%) in optB88-vdW and 0.16 (18%) in RPBE. On average rev-vdW-DF2 put the 7 from the gas 0.56 eV (77%) too low, the 5 splittings on the surface 0.29 eV (31%) too low and the 3 recombinations 0.28 eV (22%) too high. In rev-vdW-DF2, 29 differences between them of over 0.2 eV (0.87 on average) were 58% off, and 86% had the right sign. So rev-vdW-DF2 missed our pass mark (0.2 eV and 25%, with differences under 50% off and 85% right in sign). RPBE met it. Trends between faces are barely tested. No measured case had a halogen, a precursor or a large ligand, or was on Mo or a silicide.", "In all 26 whole reactions that were checked against tabulated enthalpies (of metal halides, carbonyls and RuO₄), all four methods put the way from the gaseous precursor to the film too far uphill, by a mean 1.6 to 1.9 eV a molecule (47% to 57% of the mean size). Their spread doesn't show this error, and how it's shared among the steps is unknown.", "A random 162 steps were searched again on PET-MAD alone, about three times as hard and from another seed. In rev-vdW-DF2 its top was over 0.1 eV lower (about 14% of a typical barrier) in 24, and that much higher in 11. Only 10 of the lower ones were converged saddles that lead to the products, and those were at most 0.5 eV lower.", "As a test of the program alone, VASP made r²SCAN+rVV10 single points on the same structures for 1099 steps of smaller fragments without spin. Its barriers differed from our DFT code's by a mean 0.004 eV (0.6% of their mean size), and by at most 0.03."], "outcome": "The top is a saddle that was converged on DFT's forces, with a negative curvature along its mode. DFT relaxations from its two sides gave the structures before and after it. Those could stop at 0.05 eV/Å, so either may be a shelf and no true minimum. It's the highest point of a path of several stages, not all of which DFT followed.", "top_above_the_reactants_eV": {"r²SCAN+rVV10": 2.06, "optB88-vdW": 2.01, "RPBE": 1.9}, "reaction_energy_eV": {"rev-vdW-DF2": 0.62, "r²SCAN+rVV10": 0.69, "optB88-vdW": 0.67, "RPBE": 0.45, "range": "0.24 eV, 40% of their mean size (0.07 eV without RPBE)", "signs": "agree"}, "rates": {"about": "By transition-state theory, at kT/h over the highest in free energy of the top and the two sides, with no tunnelling, diffusion or count of equivalent paths. Where two fragments meet, a constant is per site, and is to be multiplied by both coverages. The adsorbate's atoms vibrate harmonically on a rigid slab, with imaginary modes and those under 50 cm⁻¹ raised to that, which understates the entropy of what is loosely bound.", "°C": [200, 300, 400], "forward": {"rev-vdW-DF2_zero_point_change_to_the_top_eV": -0.05, "rev-vdW-DF2_prefactor_over_the_top_at_300_°C_per_s": "3.2e+13", "log10_rate_constant_per_s": {"rev-vdW-DF2": [-6.8, -3.2, -0.7], "r²SCAN+rVV10": [-8.0, -4.2, -1.5], "optB88-vdW": [-7.4, -3.7, -1.1], "RPBE": [-6.3, -2.8, -0.3], "range": [1.7, 1.4, 1.2], "range_without_RPBE": [1.2, 1.0, 0.8]}}, "backward": {"rev-vdW-DF2_zero_point_change_to_the_top_eV": -0.15, "rev-vdW-DF2_prefactor_over_the_top_at_300_°C_per_s": "2.8e+11", "log10_rate_constant_per_s": {"rev-vdW-DF2": [-1.2, 1.0, 2.5], "r²SCAN+rVV10": [-1.6, 0.7, 2.3], "optB88-vdW": [-1.1, 1.0, 2.6], "RPBE": [-2.4, 0.0, 1.7], "range": [1.3, 1.0, 0.9], "range_without_RPBE": [0.5, 0.3, 0.3]}}}, "in_rev-vdW-DF2": {"apart": {"Ta(CH3O)4N*": "Ta to 1 N and 2 Ta; O to 1 Ta (×2); N to 2 Ta", "H*": "H to 2 Ta", "Ta(CH3O)3N*": "Ta to 2 N and 4 Ta; O to 1 Ta (×2); N to 2 Ta", "CH3OH*": "O to 1 Ta"}, "along_the_path": {"before": {"eV_against_the_top_on_the_structures_mesh": -0.12, "parting_Ta1–O16_Å": 1.99, "forming_O16–H23_Å": 1.75, "bonded": "Ta to 1 N and 2 Ta; O to 1 Ta; N to 2 Ta; H to 1 N"}, "top": {"eV_against_the_top_on_the_structures_mesh": 0.0, "parting_Ta1–O16_Å": 2.11, "forming_O16–H23_Å": 1.23, "bonded": "Ta to 1 N and 2 Ta; O to 1 Ta; N to 2 Ta; H to 1 N"}, "after": {"eV_against_the_top_on_the_structures_mesh": -0.08, "parting_Ta1–O16_Å": 2.2, "forming_O16–H23_Å": 1.02, "bonded": "Ta to 1 N and 2 Ta; O to 1 Ta; N to 2 Ta"}}, "at_the_top": {"bonds_to_the_slab_Å": {"Ta1–N(s)": [2.12], "Ta1–Ta(s)": [3.12, 3.27], "O21–Ta(s)": [2.09], "N22–Ta(s)": [2.02, 2.14], "H23–N(s)": [1.29]}, "own_bonds_Å": {"Ta1–O6": 1.94, "C2–O6": 1.4, "Ta1–O11": 1.91, "C7–O11": 1.41, "Ta1–O16": 2.11, "C12–O16": 1.42, "Ta1–O21": 2.12, "C17–O21": 1.44, "Ta1–N22": 2.03, "O16–H23": 1.23}, "bader_charge_e": -0.61, "bader_charges_e": {"Ta1": 2.75, "C2": 0.54, "O6": -1.13, "C7": 0.53, "O11": -1.11, "C12": 0.45, "O16": -1.13, "C17": 0.47, "O21": -1.19, "N22": -1.5}, "work_function_eV": {"clean": 4.27, "with_it": 3.8}, "d_band_centre_of_the_bonded_atoms_when_clean_eV": 0.88, "largest_move_of_a_slab_atom_Å": 0.12, "wavenumbers_cm-1": "758i 53 54 59 77 83 90 97 106 113 128 145 149 160 189 192 215 225 245 262 282 317 325 354 392 452 466 476 510 515 724 1002 1020 1082 1087 1101 1124 1126 1130 1132 1139 1143 1155 1156 1383 1397 1407 1414 1420 1422 1425 1426 1430 1434 1434 1442 1468 2521 2800 2881 2917 2923 2956 2960 2964 2987 2999 3027 3029", "structure_Å": "Ta1 0.00 0.00 1.81; C2 2.93 -0.56 2.87; H3 3.45 -0.27 3.80; H4 3.43 -0.05 2.02; H5 3.04 -1.65 2.72; O6 1.57 -0.22 2.93; C7 -2.66 -0.13 3.48; H8 -3.03 -1.16 3.65; H9 -2.86 0.47 4.38; H10 -3.21 0.30 2.62; O11 -1.28 -0.14 3.22; C12 1.78 2.63 2.19; H13 1.64 3.72 2.26; H14 2.07 2.23 3.17; H15 2.66 2.37 1.52; O16 0.59 2.02 1.71; C17 -0.77 -3.04 2.30; H18 -0.50 -4.06 2.00; H19 -1.85 -2.90 2.13; H20 -0.53 -2.88 3.36; O21 -0.01 -2.10 1.51; N22 -1.47 0.64 0.56; H23 0.65 2.17 0.50; Ta(s) -0.33 0.48 -1.25; Ta(s) 0.59 -2.25 -0.49; N(s) 1.16 -0.31 0.06; Ta(s) -2.99 1.48 -0.48; N(s) 0.72 2.37 -0.77"}}, "notes": ["Whatever has over nine atoms other than H is in a wider cell than the rest. Each energy is taken against its own cell's clean slab."], "run_times": ["a search for a fragment's poses with the learned potential PET-MAD (190 atoms): 2,103 s on 16 vCPUs (Intel Xeon).", "a search for a step's saddles with the learned potential PET-MAD (191 atoms): 7,001 s on 16 vCPUs (AMD EPYC).", "rev-vdW-DF2 search for a saddle and its ends in our DFT code, with the learned potential PET-MAD choosing the steps, 2 runs (191 atoms): 4,522 to 18,052 s each on 16 vCPUs (AMD EPYC, Intel Xeon).", "rev-vdW-DF2 relaxation of a slab in our DFT code (168 atoms): 202 s on 16 vCPUs (Intel Xeon).", "a run of our DFT code that needed more memory, 2 runs (168 to 191 atoms): 312 to 681 s each on 16 vCPUs (AMD EPYC, Intel Xeon).", "rev-vdW-DF2 single point on a slab in our DFT code, with a search for lower electronic states, 2 runs (168 to 191 atoms): 710 to 890 s each on 32 vCPUs (AMD EPYC).", "r²SCAN+rVV10 single point on a slab in our DFT code, with a search for lower electronic states, 2 runs (168 to 191 atoms): 967 to 1,000 s each on 16 vCPUs (Intel Xeon).", "optB88-vdW single point on a slab in our DFT code, with a search for lower electronic states, 2 runs (168 to 191 atoms): 458 to 496 s each on 16 vCPUs (Intel Xeon).", "RPBE single point on a slab in our DFT code, with a search for lower electronic states, 2 runs (168 to 191 atoms): 431 to 550 s each on 16 vCPUs (Intel Xeon).", "rev-vdW-DF2 single point on a slab in our DFT code, with a search for lower electronic states (168 atoms): 192 s on 16 vCPUs (AMD EPYC).", "searches for saddles and their ends with a learned potential, and not DFT (191 atoms): 37 s on one shared H100.", "rev-vdW-DF2 force constants of an adsorbate by finite differences in our DFT code, 4 runs (191 atoms): 3,226 to 13,528 s each on 16 vCPUs (AMD EPYC, Intel Xeon)."]}